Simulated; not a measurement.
{"material": "Pnma Co₂Si(100) on P6₃/mmc Ho(10-10)", "family": "joints between two conductors", "design": {"substrate": "Ho", "film": "Co2Si", "fit": 1}, "method": "One abrupt interface between two stoichiometric slabs in vacuum, at 0 K, with the film strained to the substrate. Indices are on the axes of each space group's standard setting. Each crystal was relaxed beforehand in r²SCAN+rVV10 in VASP. The learned potential PET-MAD ranked its faces and endings, and with D3 chose the arrangement, and but for magnetic metals and some other magnets set the film's thinning and inner displacements and each slab's far face, which DFT holds as they are. r²SCAN+rVV10 in our DFT code (PAW, 480 eV, dipole correction) relaxed up to 6 Å on each side of the interface, and the same atoms of each slab alone, for up to three pairs of endings. The values are those of the pair with the highest work of separation less the cost of its two cuts, which is the potential's less what the bare slabs gain in DFT.", "check_against_measurements": {"summary": "The works were compared with published values for 30 pairs. The 6 pairs of solid elements, whose values rest on estimated surface energies, were 0.27 J/m² off (root mean square), but the 24 of a metal on a carbide, nitride or boride, mostly measured as liquid drops and then raised by 28% (the median by which the solid metals' calculated surface energies exceed their liquids' measured surface tensions), were 1.3 J/m² too high on average, and their differences hardly beat predicting none (1.15 against 1.26 J/m²). The work functions of 41 faces, nearly all of elements, were 0.31 eV off, and 0.11 eV too low on average. Works between other compounds, and the distance, are unchecked. About a fifth of the library was added after this comparison: most of its magnets, ordered alloys and semimetals, every crystal of over 24 atoms, and those with Pr, Nd or a noble gas.", "properties": {"work of separation": {"bar": "missed, with an error in a change of 1.18 J/m², against a bar of 0.45 and 1.44 for predicting no change", "least_change_taken_as_resolved": "1.45 J/m²"}, "contact potential": {"bar": "missed, with an error in a change of 0.41 eV, against a bar of 0.30 and 0.82 for predicting no change", "least_change_taken_as_resolved": "0.45 eV"}}}, "known_limit": "Where our DFT code holds a lanthanide's 4f shell in the core, it uses pslibrary's PAW files with an added f projector. That projector was set by agreement with VASP, so a repeat in VASP isn't wholly independent.", "warnings": ["Co₂Si is taken to have no magnetic order, and so has no spin here, whether or not r²SCAN would give it a moment.", "The 4f electrons of Ho are held in the core, as for a trivalent atom, by pslibrary's PAW files with an added f projector that was set by agreement with VASP.", "Nothing tests how far the two crystals would react in time, or whether this interface could be grown. Other faces, endings or oxygen contents can give very different values."], "substrate": {"formula": "Ho", "space_group": "P6_3/mmc", "lattice_lengths_A": [3.595, 3.595, 5.544], "face": "(10-10)", "cells_in_the_ending": 1, "outer_planes_before_relaxing": "Ho, Ho at 1.0 Å", "bare_work_function_eV": 3.52}, "film": {"formula": "Co2Si", "space_group": "Pnma", "lattice_lengths_A": [4.798, 3.659, 6.982], "face": "(100)", "cells_in_the_ending": 1, "outer_planes_before_relaxing": "Co, Co at 0.4 Å, CoSi at 1.1 Å, CoSi at 1.7 Å", "on_the_relaxed_bare_face": "each element's outermost atom lies at a depth of 0.0 Å for Co and 0.8 Å for Si", "note": "The lattice lengths are the unstrained crystal's, and the bare levels the strained film's.", "bare_work_function_eV": 4.05}, "fit": "3 cells of Co₂Si(100) on 4 of Ho(10-10), with [001] along [1-210], in 79.7 Å² and 122 atoms; the film is strained by +3.0% and +1.0% in the plane and −1.1% along its normal", "values": {"work_of_separation_J_per_m2": 4.36, "shortest_distance_across_A": 2.38, "contact_potential_eV": 0.53}, "standard_errors": {"work_of_separation_J_per_m2": 0.17, "contact_potential_eV": 0.19}, "definitions": {"work_of_separation_J_per_m2": "The energy to part the interface into two relaxed slabs, with the film still strained.", "shortest_distance_across_A": "The shortest distance between an atom of the substrate and one of the film.", "contact_potential_eV": "The film's work function less the substrate's, on the bare faces that join.", "standard_errors": "Rough allowances for tied endings, a field in a slab, charge in r²SCAN's bands or a semimetal's gap on the k-mesh. They aren't statistical, and leave out the method's own error."}, "search": ["the learned potential PET-MAD, with D3's dispersion, relaxed 30 placings of 3 pairs of endings, and has a work of separation of 4.21 J/m² for this one", "Ho ends, before relaxing and in one cell of its face, in Ho, Ho at 1.0 Å", "Co₂Si ends, before relaxing and in one cell of its face, in Co, Co at 0.4 Å, CoSi at 1.1 Å, CoSi at 1.7 Å", "the potential has no spin, and was given Y in place of Ho"], "other_endings": ["in the same DFT with Co₂Si ending in Co, CoSi at 0.7 Å, CoSi at 1.3 Å, Co at 2.0 Å, which ranks 0.21 J/m² behind: contact potential +0.92 eV and work of separation 4.02 J/m², with a bare work function of 4.44 eV for Co₂Si and Co–Ho nearest across (its joined cell's furthest atom, of Ho, moved 0.73 Å)", "in the same DFT with Co₂Si ending in CoSi, CoSi at 0.7 Å, Co at 1.4 Å, Co at 1.8 Å, which ranks 0.45 J/m² behind: contact potential +1.29 eV and work of separation 3.91 J/m², with a bare work function of 4.81 eV for Co₂Si and Co–Ho nearest across (its joined cell's furthest atom, of Ho, moved 1.45 Å; less sure, for a rearranged joined cell)", "another pair of endings ties with the first, in this ranking or in the potential's alone, so its values could have come first"], "bonding": "shortest distance across 2.38 Å (Co–Ho, the film's atom first); contacts within 1.17 times their covalent radii and 0.7 Å of both atoms' shortest: Co–Ho 27.6 per nm² at 2.38–2.92 Å, Si–Ho 10.0 per nm² at 2.99–3.13 Å", "structure": {"cell_A": [[7.189, 0.0, 0.0], [0.0, 11.088, 0.0], [0.0, 0.0, 35.84]], "symbols": "Ho Ho Ho Ho Ho Ho Ho Ho Ho Ho Ho Ho Ho Ho Ho Ho Ho Ho Ho Ho Ho Ho Ho Ho Ho Ho Ho Ho Ho Ho Ho Ho Co Si Si Co Co Co Co Si Si Co Co Co Co Si Si Co Co Co Co Si Si Co Co Co Co Si Si Co Co Co Co Si Si Co Co Co Co Si Si Co Co Co Co Si Si Co Co Co Co Si Si Co Co Co Co Si Si Co Co Co Co Si Si Co Co Co Co Si Si Co Co Co Co Si Si Co Co Co Co Si Si Co Co Co Co Si Si Co Co Co", "substrate_atoms": 32, "positions_from_the_learned_potential_A": [[1.79, 4.16, 6.67], [7.18, 1.38, 7.8], [3.59, 4.16, 9.77], [1.79, 1.38, 10.87], [1.78, 4.16, 13.13], [7.14, 1.31, 13.94], [4.2, 4.17, 16.68], [1.72, 1.78, 16.73], [1.79, 9.7, 6.67], [7.18, 6.92, 7.8], [3.59, 9.7, 9.77], [1.79, 6.93, 10.87], [1.81, 9.7, 12.97], [7.13, 7.01, 13.95], [3.64, 9.72, 16.16], [1.72, 6.56, 16.73], [5.38, 4.16, 6.67], [3.58, 1.38, 7.8], [7.18, 4.16, 9.77], [5.39, 1.38, 10.87], [5.4, 4.15, 13.07], [3.6, 1.36, 13.92], [0.04, 4.17, 16.61], [5.38, 0.94, 17.05], [5.38, 9.7, 6.67], [3.58, 6.92, 7.8], [7.18, 9.7, 9.77], [5.39, 6.93, 10.87], [5.38, 9.7, 12.98], [3.61, 6.96, 13.92], [0.57, 9.71, 16.54], [5.37, 7.42, 17.06], [5.09, 0.48, 29.17], [0.17, 0.48, 29.09], [3.87, 2.32, 28.65], [1.45, 2.33, 28.51], [6.28, 2.32, 28.02], [2.97, 0.48, 27.67], [0.57, 0.48, 26.89], [5.36, 0.48, 26.9], [1.81, 2.33, 26.32], [4.17, 2.32, 26.28], [6.61, 2.33, 25.62], [2.61, 0.48, 25.26], [5.06, 0.48, 24.63], [0.24, 0.48, 24.5], [3.84, 2.32, 24.01], [1.46, 2.33, 23.9], [6.18, 2.32, 23.27], [3.05, 0.47, 22.9], [0.56, 0.47, 22.26], [5.39, 0.48, 22.12], [1.8, 2.31, 21.68], [4.16, 2.33, 21.53], [6.64, 2.28, 20.92], [2.6, 0.47, 20.56], [5.04, 0.55, 19.86], [0.13, 0.47, 19.4], [3.77, 2.39, 19.21], [1.42, 2.28, 19.35], [6.21, 2.61, 18.6], [2.91, 0.4, 18.26], [5.09, 4.17, 29.17], [0.17, 4.17, 29.09], [3.87, 6.02, 28.65], [1.45, 6.02, 28.51], [6.28, 6.02, 28.02], [2.97, 4.17, 27.67], [0.57, 4.17, 26.89], [5.36, 4.17, 26.9], [1.81, 6.02, 26.32], [4.17, 6.02, 26.28], [6.61, 6.02, 25.62], [2.61, 4.17, 25.26], [5.06, 4.17, 24.63], [0.24, 4.18, 24.5], [3.84, 6.02, 24.01], [1.46, 6.03, 23.9], [6.17, 6.03, 23.27], [3.04, 4.17, 22.91], [0.56, 4.17, 22.25], [5.38, 4.17, 22.17], [1.8, 6.03, 21.68], [4.16, 6.02, 21.53], [6.64, 6.06, 20.92], [2.61, 4.17, 20.56], [5.01, 4.17, 19.96], [0.28, 4.17, 19.83], [3.77, 5.96, 19.2], [1.42, 6.07, 19.35], [6.2, 5.74, 18.61], [2.37, 4.17, 18.21], [5.09, 7.87, 29.17], [0.17, 7.87, 29.09], [3.87, 9.72, 28.65], [1.45, 9.72, 28.51], [6.28, 9.72, 28.02], [2.97, 7.87, 27.67], [0.57, 7.87, 26.89], [5.36, 7.87, 26.9], [1.81, 9.72, 26.32], [4.17, 9.72, 26.28], [6.61, 9.72, 25.62], [2.61, 7.87, 25.26], [5.06, 7.87, 24.63], [0.24, 7.87, 24.5], [3.84, 9.71, 24.01], [1.46, 9.72, 23.9], [6.17, 9.72, 23.25], [3.05, 7.88, 22.9], [0.56, 7.88, 22.26], [5.39, 7.87, 22.12], [1.79, 9.72, 21.66], [4.18, 9.72, 21.51], [6.67, 9.72, 20.86], [2.6, 7.88, 20.56], [5.04, 7.8, 19.86], [0.13, 7.89, 19.4], [3.96, 9.72, 19.21], [1.51, 9.72, 19.28], [6.17, 9.72, 18.52], [2.9, 7.95, 18.27]], "relaxed_positions_A": [[1.79, 4.16, 6.67], [7.18, 1.38, 7.8], [3.59, 4.16, 9.77], [1.79, 1.38, 10.87], [1.81, 4.16, 13.16], [7.06, 1.41, 13.88], [4.25, 4.17, 16.56], [1.73, 1.77, 16.55], [1.79, 9.7, 6.67], [7.18, 6.92, 7.8], [3.59, 9.7, 9.77], [1.79, 6.93, 10.87], [1.75, 9.7, 12.93], [7.06, 6.91, 13.88], [3.61, 9.71, 16.07], [1.73, 6.57, 16.56], [5.38, 4.16, 6.67], [3.58, 1.38, 7.8], [7.18, 4.16, 9.77], [5.39, 1.38, 10.87], [5.36, 4.16, 12.99], [3.59, 1.3, 13.82], [0.07, 4.17, 16.54], [5.36, 0.89, 16.92], [5.38, 9.7, 6.67], [3.58, 6.92, 7.8], [7.18, 9.7, 9.77], [5.39, 6.93, 10.87], [5.4, 9.7, 13.02], [3.59, 7.02, 13.82], [0.55, 9.71, 16.42], [5.36, 7.45, 16.92], [5.14, 0.47, 29.03], [0.22, 0.48, 28.96], [3.91, 2.32, 28.52], [1.5, 2.32, 28.38], [6.32, 2.32, 27.89], [3.02, 0.47, 27.54], [0.62, 0.48, 26.76], [5.41, 0.47, 26.76], [1.85, 2.32, 26.18], [4.22, 2.32, 26.15], [6.66, 2.32, 25.49], [2.66, 0.47, 25.12], [5.1, 0.47, 24.5], [0.28, 0.48, 24.37], [3.88, 2.32, 23.88], [1.51, 2.33, 23.77], [6.19, 2.32, 23.14], [3.1, 0.47, 22.75], [0.58, 0.46, 22.13], [5.43, 0.47, 21.97], [1.81, 2.31, 21.53], [4.18, 2.33, 21.37], [6.67, 2.28, 20.78], [2.63, 0.47, 20.43], [5.07, 0.55, 19.72], [0.17, 0.47, 19.21], [3.8, 2.38, 19.02], [1.46, 2.28, 19.2], [6.25, 2.58, 18.45], [2.9, 0.41, 18.12], [5.14, 4.17, 29.03], [0.22, 4.17, 28.96], [3.91, 6.02, 28.52], [1.5, 6.02, 28.38], [6.32, 6.02, 27.89], [3.02, 4.17, 27.54], [0.62, 4.17, 26.76], [5.41, 4.17, 26.76], [1.85, 6.02, 26.18], [4.22, 6.02, 26.15], [6.66, 6.02, 25.49], [2.66, 4.17, 25.12], [5.1, 4.17, 24.5], [0.28, 4.17, 24.37], [3.88, 6.02, 23.88], [1.51, 6.02, 23.77], [6.19, 6.02, 23.14], [3.08, 4.17, 22.76], [0.58, 4.17, 22.1], [5.41, 4.17, 22.0], [1.81, 6.03, 21.53], [4.18, 6.01, 21.37], [6.67, 6.07, 20.78], [2.64, 4.17, 20.44], [5.03, 4.17, 19.77], [0.31, 4.17, 19.66], [3.8, 5.96, 19.02], [1.46, 6.06, 19.2], [6.25, 5.76, 18.45], [2.4, 4.17, 18.08], [5.14, 7.87, 29.03], [0.22, 7.87, 28.96], [3.91, 9.71, 28.52], [1.5, 9.71, 28.38], [6.32, 9.71, 27.89], [3.02, 7.86, 27.54], [0.62, 7.87, 26.76], [5.41, 7.87, 26.76], [1.85, 9.71, 26.18], [4.22, 9.71, 26.15], [6.66, 9.72, 25.49], [2.66, 7.87, 25.12], [5.1, 7.86, 24.5], [0.28, 7.87, 24.37], [3.88, 9.71, 23.88], [1.51, 9.72, 23.77], [6.2, 9.71, 23.12], [3.1, 7.87, 22.75], [0.58, 7.88, 22.13], [5.43, 7.87, 21.97], [1.81, 9.72, 21.51], [4.2, 9.71, 21.34], [6.69, 9.72, 20.73], [2.63, 7.87, 20.43], [5.07, 7.8, 19.71], [0.17, 7.87, 19.21], [3.98, 9.71, 19.03], [1.54, 9.72, 19.14], [6.2, 9.71, 18.4], [2.9, 7.93, 18.12]], "largest_force_eV_per_A": 0.048}, "notes_on_the_results": {"warnings": ["Co₂Si relaxed to a volume 6% under that of the measured structure from which it started."]}, "run_times": ["structure search with the learned potential PET-MAD and D3 (122 atoms): 227 s on 16 vCPUs (AMD EPYC).", "r²SCAN+rVV10 relaxation of a slab in our DFT code, 7 runs (32 to 122 atoms): 53 to 520 s each on 16 vCPUs (Intel Xeon).", "r²SCAN+rVV10 single point of a slab in our DFT code, 7 runs (32 to 122 atoms): 43 to 1,276 s each on 16 vCPUs (Intel Xeon)."]}